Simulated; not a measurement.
{"series": "OH replaced by Cl, on Ge(100)-(2×1), with one OH and one H on each dimer, and every OH on the same side of the row", "what_changes": "the coverage", "about": "These values are gathered from the members' own records, and the series may have further members that aren't given here. A pair of members is compared in the methods that have both. The methods disagree on it if two put it in opposite orders, each by more than any stated margin, and it's otherwise too close to tell if one is within that margin. Signs are counted likewise. A percentage is null where the mean size is within the margin. Agreement between methods doesn't show that they're right.", "quantities": [{"quantity": "the mean energy of OH(surface) + HCl(g) → Cl(surface) + H₂O(g), in eV", "methods_and_checks": ["r²SCAN+rVV10, on the lowest structures that a search on learned potentials and DFT's relaxations found. A mean or a change counts from the starting surface. RPBE, rev-vdW-DF2 and HSE06 are single points on the r²SCAN+rVV10 structures and lattice, and of those only rev-vdW-DF2 has dispersion. The cell keeps the untreated lattice, so a modified layer can be strained. Energies have no zero-point, thermal or spin–orbit terms, and none is a barrier. Against measurements, r²SCAN+rVV10 overbound atoms on metals by a mean 12% of their bonds (28% for halogens), where RPBE erred by 5%, and its shifts of levels were off by 38%. Both missed our marks. No binding energy was checked on a semiconductor."], "members": [{"member": "0.8 per nm², or 1/8 for each (1×1) cell of the unreconstructed face", "note": "The added atoms lie on the surface, and break none of its back bonds.", "r²SCAN+rVV10": -0.61, "RPBE": -0.57, "rev-vdW-DF2": -0.62, "HSE06": -0.61}, {"member": "1.6 per nm², or 1/4 for each (1×1) cell of the unreconstructed face", "note": "The added atoms lie on the surface, and break none of its back bonds.", "r²SCAN+rVV10": -0.62, "RPBE": -0.6, "rev-vdW-DF2": -0.63, "HSE06": -0.62}, {"member": "2.3 per nm², or 3/8 for each (1×1) cell of the unreconstructed face", "note": "The added atoms lie on the surface, and break none of its back bonds.", "r²SCAN+rVV10": -0.61, "RPBE": -0.55, "rev-vdW-DF2": -0.6, "HSE06": -0.61}, {"member": "3.1 per nm², or 1/2 for each (1×1) cell of the unreconstructed face", "note": "The added atoms lie on the surface, and break none of its back bonds.", "r²SCAN+rVV10": -0.61, "RPBE": -0.57, "rev-vdW-DF2": -0.6, "HSE06": -0.62}], "agreement": {"margin": 0.03, "all methods": {"on_each_member's_sign": {"agree": 4, "disagree": 0}, "on_each_pair's_order": {"agree": 0, "disagree": 0, "too_close_to_tell": 6}}, "RPBE against r²SCAN+rVV10": {"on_each_member's_sign": {"agree": 4, "disagree": 0}, "on_each_pair's_order": {"agree": 0, "disagree": 0, "too_close_to_tell": 6}, "mean_difference": 0.04, "mean_absolute_difference_as_percent_of_the_mean_size": 6.5, "mean_absolute_difference_in_changes_between_members_as_percent_of_their_mean_size": null}, "rev-vdW-DF2 against r²SCAN+rVV10": {"on_each_member's_sign": {"agree": 4, "disagree": 0}, "on_each_pair's_order": {"agree": 0, "disagree": 0, "too_close_to_tell": 6}, "mean_difference": 0.0, "mean_absolute_difference_as_percent_of_the_mean_size": 1.6, "mean_absolute_difference_in_changes_between_members_as_percent_of_their_mean_size": null}, "HSE06 against r²SCAN+rVV10": {"on_each_member's_sign": {"agree": 4, "disagree": 0}, "on_each_pair's_order": {"agree": 0, "disagree": 0, "too_close_to_tell": 6}, "mean_difference": -0.0025, "mean_absolute_difference_as_percent_of_the_mean_size": 0.4, "mean_absolute_difference_in_changes_between_members_as_percent_of_their_mean_size": null}}}, {"quantity": "the rise of the vacuum level over the slab's inside, in eV", "methods_and_checks": ["r²SCAN+rVV10, on the lowest structures that a search on learned potentials and DFT's relaxations found. A mean or a change counts from the starting surface. RPBE, rev-vdW-DF2 and HSE06 are single points on the r²SCAN+rVV10 structures and lattice, and of those only rev-vdW-DF2 has dispersion. The cell keeps the untreated lattice, so a modified layer can be strained. Energies have no zero-point, thermal or spin–orbit terms, and none is a barrier. Against measurements, r²SCAN+rVV10 overbound atoms on metals by a mean 12% of their bonds (28% for halogens), where RPBE erred by 5%, and its shifts of levels were off by 38%. Both missed our marks. No binding energy was checked on a semiconductor."], "members": [{"member": "0.8 per nm², or 1/8 for each (1×1) cell of the unreconstructed face", "r²SCAN+rVV10": 0.29, "RPBE": 0.29, "rev-vdW-DF2": 0.28, "HSE06": 0.29}, {"member": "1.6 per nm², or 1/4 for each (1×1) cell of the unreconstructed face", "r²SCAN+rVV10": 0.54, "RPBE": 0.53, "rev-vdW-DF2": 0.52, "HSE06": 0.54}, {"member": "2.3 per nm², or 3/8 for each (1×1) cell of the unreconstructed face", "r²SCAN+rVV10": 0.69, "RPBE": 0.68, "rev-vdW-DF2": 0.66, "HSE06": 0.68}, {"member": "3.1 per nm², or 1/2 for each (1×1) cell of the unreconstructed face", "r²SCAN+rVV10": 0.88, "RPBE": 0.86, "rev-vdW-DF2": 0.84, "HSE06": 0.87}], "agreement": {"margin": 0.03, "all methods": {"on_each_member's_sign": {"agree": 4, "disagree": 0}, "on_each_pair's_order": {"agree": 6, "disagree": 0}}, "RPBE against r²SCAN+rVV10": {"on_each_member's_sign": {"agree": 4, "disagree": 0}, "on_each_pair's_order": {"agree": 6, "disagree": 0}, "mean_difference": -0.01, "mean_absolute_difference_as_percent_of_the_mean_size": 1.7, "mean_absolute_difference_in_changes_between_members_as_percent_of_their_mean_size": 3.1}, "rev-vdW-DF2 against r²SCAN+rVV10": {"on_each_member's_sign": {"agree": 4, "disagree": 0}, "on_each_pair's_order": {"agree": 6, "disagree": 0}, "mean_difference": -0.025, "mean_absolute_difference_as_percent_of_the_mean_size": 4.2, "mean_absolute_difference_in_changes_between_members_as_percent_of_their_mean_size": 5.2}, "HSE06 against r²SCAN+rVV10": {"on_each_member's_sign": {"agree": 4, "disagree": 0}, "on_each_pair's_order": {"agree": 6, "disagree": 0}, "mean_difference": -0.005, "mean_absolute_difference_as_percent_of_the_mean_size": 0.8, "mean_absolute_difference_in_changes_between_members_as_percent_of_their_mean_size": 2.1}}}, {"quantity": "the energy to take off GeCl(g), in eV", "methods_and_checks": ["r²SCAN+rVV10. Each value is one local removal from the lowest structure that a search found, with ligands from within 5 Å. What stays behind was only relaxed, so a value is an upper bound, and can jump by several eV between members with the atom that was within reach and how well its hole heals. All the methods share those structures, so their agreement doesn't make such a jump a trend in etching. None has been checked against a measurement. RPBE, rev-vdW-DF2 and HSE06 are single points on the r²SCAN+rVV10 structures and lattice, and of those only rev-vdW-DF2 has dispersion. The cell keeps the untreated lattice, so a modified layer can be strained. Energies have no zero-point, thermal or spin–orbit terms, and none is a barrier."], "members": [{"member": "0.8 per nm², or 1/8 for each (1×1) cell of the unreconstructed face", "note": "Bonds cut: 3 Ge–Ge. It had 1 of its 1 ligand already. For this product no atom was tried with its neighbours' ligands, which could cost less.", "r²SCAN+rVV10": 5.04, "RPBE": 3.66, "rev-vdW-DF2": 4.32, "HSE06": 4.8}, {"member": "1.6 per nm², or 1/4 for each (1×1) cell of the unreconstructed face", "note": "Bonds cut: 3 Ge–Ge. It had 1 of its 1 ligand already. For this product no atom was tried with its neighbours' ligands, which could cost less.", "r²SCAN+rVV10": 4.84, "RPBE": 3.56, "rev-vdW-DF2": 4.11, "HSE06": 4.65}, {"member": "2.3 per nm², or 3/8 for each (1×1) cell of the unreconstructed face", "note": "Bonds cut: 3 Ge–Ge. It had 1 of its 1 ligand already. For this product no atom was tried with its neighbours' ligands, which could cost less.", "r²SCAN+rVV10": 4.87, "RPBE": 3.49, "rev-vdW-DF2": 4.09, "HSE06": 4.65}, {"member": "3.1 per nm², or 1/2 for each (1×1) cell of the unreconstructed face", "note": "Bonds cut: 3 Ge–Ge. It had 1 of its 1 ligand already. For this product no atom was tried with its neighbours' ligands, which could cost less.", "r²SCAN+rVV10": 5.08, "RPBE": 3.67, "rev-vdW-DF2": 4.34, "HSE06": 4.83}], "agreement": {"margin": 0.03, "all methods": {"on_each_member's_sign": {"agree": 4, "disagree": 0}, "on_each_pair's_order": {"agree": 4, "disagree": 0, "too_close_to_tell": 2}}, "RPBE against r²SCAN+rVV10": {"on_each_member's_sign": {"agree": 4, "disagree": 0}, "on_each_pair's_order": {"agree": 4, "disagree": 0, "too_close_to_tell": 2}, "mean_difference": -1.36, "mean_absolute_difference_as_percent_of_the_mean_size": 27.5, "mean_absolute_difference_in_changes_between_members_as_percent_of_their_mean_size": 43.8}, "rev-vdW-DF2 against r²SCAN+rVV10": {"on_each_member's_sign": {"agree": 4, "disagree": 0}, "on_each_pair's_order": {"agree": 4, "disagree": 0, "too_close_to_tell": 2}, "mean_difference": -0.742, "mean_absolute_difference_as_percent_of_the_mean_size": 15.0, "mean_absolute_difference_in_changes_between_members_as_percent_of_their_mean_size": 21.3}, "HSE06 against r²SCAN+rVV10": {"on_each_member's_sign": {"agree": 4, "disagree": 0}, "on_each_pair's_order": {"agree": 4, "disagree": 0, "too_close_to_tell": 2}, "mean_difference": -0.225, "mean_absolute_difference_as_percent_of_the_mean_size": 4.5, "mean_absolute_difference_in_changes_between_members_as_percent_of_their_mean_size": 22.5}}}, {"quantity": "the mean energy of OH(surface) + HCl(g) → Cl(surface) + H₂O(g), with the RPA, in eV", "methods_and_checks": ["r²SCAN+rVV10, as for the other mean energy. The RPA is exact exchange and the random-phase approximation's correlation on PBEsol's orbitals, in the DFT code, as single points without spin on the r²SCAN+rVV10 structures, and rSE adds renormalised single excitations. The slabs have one shifted k-point, or 2×2 where that needed a large correction, and 10 Å or more of vacuum, and the response a cutoff of 200 eV, with the DFT code's own corrections for the mesh and that cutoff. A 2×2 mesh moved three such energies by at most 2%, and six with large corrections by 1 to 22% (about 0.02 eV at most). 400 eV moved three on Si(100) by about 1%. These values haven't been checked against measurements."], "members": [{"member": "0.8 per nm², or 1/8 for each (1×1) cell of the unreconstructed face", "r²SCAN+rVV10": -0.61, "RPA": -0.6, "RPA+rSE": -0.53}, {"member": "1.6 per nm², or 1/4 for each (1×1) cell of the unreconstructed face", "r²SCAN+rVV10": -0.62, "RPA": -0.6, "RPA+rSE": -0.53}, {"member": "2.3 per nm², or 3/8 for each (1×1) cell of the unreconstructed face", "r²SCAN+rVV10": -0.61, "RPA": -0.6, "RPA+rSE": -0.51}, {"member": "3.1 per nm², or 1/2 for each (1×1) cell of the unreconstructed face", "r²SCAN+rVV10": -0.61, "RPA": -0.6, "RPA+rSE": -0.51}], "agreement": {"margin": 0.03, "all methods": {"on_each_member's_sign": {"agree": 4, "disagree": 0}, "on_each_pair's_order": {"agree": 0, "disagree": 0, "too_close_to_tell": 6}}, "RPA against r²SCAN+rVV10": {"on_each_member's_sign": {"agree": 4, "disagree": 0}, "on_each_pair's_order": {"agree": 0, "disagree": 0, "too_close_to_tell": 6}, "mean_difference": 0.0125, "mean_absolute_difference_as_percent_of_the_mean_size": 2.0, "mean_absolute_difference_in_changes_between_members_as_percent_of_their_mean_size": null}, "RPA+rSE against r²SCAN+rVV10": {"on_each_member's_sign": {"agree": 4, "disagree": 0}, "on_each_pair's_order": {"agree": 0, "disagree": 0, "too_close_to_tell": 6}, "mean_difference": 0.0925, "mean_absolute_difference_as_percent_of_the_mean_size": 15.1, "mean_absolute_difference_in_changes_between_members_as_percent_of_their_mean_size": null}}}, {"quantity": "the energy to take off GeCl₂(g), in eV", "methods_and_checks": ["r²SCAN+rVV10. Each value is one local removal from the lowest structure that a search found, with ligands from within 5 Å. What stays behind was only relaxed, so a value is an upper bound, and can jump by several eV between members with the atom that was within reach and how well its hole heals. All the methods share those structures, so their agreement doesn't make such a jump a trend in etching. None has been checked against a measurement. RPBE, rev-vdW-DF2 and HSE06 are single points on the r²SCAN+rVV10 structures and lattice, and of those only rev-vdW-DF2 has dispersion. The cell keeps the untreated lattice, so a modified layer can be strained. Energies have no zero-point, thermal or spin–orbit terms, and none is a barrier."], "members": [{"member": "1.6 per nm², or 1/4 for each (1×1) cell of the unreconstructed face", "note": "Bonds cut: 3 Ge–Ge, 1 Ge–O and 2 Ge–Cl. It had none of its 2 ligands, and took 2 from other atoms.", "r²SCAN+rVV10": 3.89, "RPBE": 2.41, "rev-vdW-DF2": 2.93, "HSE06": 3.53}, {"member": "2.3 per nm², or 3/8 for each (1×1) cell of the unreconstructed face", "note": "Bonds cut: 3 Ge–Ge, 1 Ge–H and 2 Ge–Cl. It had none of its 2 ligands, and took 2 from other atoms.", "r²SCAN+rVV10": 3.84, "RPBE": 2.25, "rev-vdW-DF2": 2.89, "HSE06": 3.46}, {"member": "3.1 per nm², or 1/2 for each (1×1) cell of the unreconstructed face", "note": "Bonds cut: 3 Ge–Ge, 1 Ge–H and 2 Ge–Cl. It had none of its 2 ligands, and took 2 from other atoms. Its own record lists a doubt.", "r²SCAN+rVV10": 4.43, "RPBE": 2.96, "rev-vdW-DF2": 3.62, "HSE06": 4.07}], "agreement": {"margin": 0.03, "all methods": {"on_each_member's_sign": {"agree": 3, "disagree": 0}, "on_each_pair's_order": {"agree": 3, "disagree": 0}}, "RPBE against r²SCAN+rVV10": {"on_each_member's_sign": {"agree": 3, "disagree": 0}, "on_each_pair's_order": {"agree": 3, "disagree": 0}, "mean_difference": -1.51, "mean_absolute_difference_as_percent_of_the_mean_size": 37.3, "mean_absolute_difference_in_changes_between_members_as_percent_of_their_mean_size": 20.3}, "rev-vdW-DF2 against r²SCAN+rVV10": {"on_each_member's_sign": {"agree": 3, "disagree": 0}, "on_each_pair's_order": {"agree": 3, "disagree": 0}, "mean_difference": -0.907, "mean_absolute_difference_as_percent_of_the_mean_size": 22.4, "mean_absolute_difference_in_changes_between_members_as_percent_of_their_mean_size": 25.4}, "HSE06 against r²SCAN+rVV10": {"on_each_member's_sign": {"agree": 3, "disagree": 0}, "on_each_pair's_order": {"agree": 3, "disagree": 0}, "mean_difference": -0.367, "mean_absolute_difference_as_percent_of_the_mean_size": 9.0, "mean_absolute_difference_in_changes_between_members_as_percent_of_their_mean_size": 3.4}}}]}